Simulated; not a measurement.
{"formula": "PbThV2O8", "space_group": "I-4m2", "property": "effective masses", "method": {"name": "r²SCAN without spin–orbit coupling or phonons, as the bare bands' conductivity masses, averaged over each edge's carriers at 300 K", "program": "The DFT code and BoltzTraP2 26.3.1", "known_error": "We have no test on the bands of thorium, whose masses depend strongly on the functional."}, "notes": ["A carrier's mass is the harmonic mean over directions.", "The distance to the next band is the least at one k-point, among the states within 0.1 eV of the edge.", "In reality an actinide's 5f bands are much changed by spin–orbit coupling and by correlation, which are left out, so the figures for any edge that is made of them are only a rough guide.", "Coordinates of k are in the reciprocal axes of the conventional cell.", "The remaining notes are on the crystal's structure and ground state.", "In our tests on thirteen oxides of pentavalent V, the gap in r²SCAN was from 13% narrower than the measured one to 30% wider, and more often wider."], "values": {"electron_mass_mₑ": 1.6, "electron_masses_by_direction_mₑ": {"in the ab plane": 1.6, "along c": 1.5}, "electron_density_of_states_mass_mₑ": 1.5, "effective_density_of_conduction_states_at_300_K_per_cm3": 4.6e+19, "conduction_bottom_at": "Γ", "distance_to_the_next_conduction_band_eV": 0.39, "hole_mass_mₑ": 1.3, "hole_masses_by_direction_mₑ": {"in the ab plane": 1.6, "along c": 0.99}, "hole_density_of_states_mass_mₑ": 2.0, "effective_density_of_valence_states_at_300_K_per_cm3": 7.4e+19, "valence_top_at": "zone-boundary point k = (0.5, 0.5, 0.5)", "distance_to_the_next_valence_band_eV": 1.1}, "structure": {"cell": {"a": 7.441, "c": 6.519}, "sites": [["Pb", "2a", 0, 0, 0], ["Th", "2c", 0, 0.5, 0.25], ["V", "2b", 0, 0, 0.5], ["V", "2d", 0, 0.5, 0.75], ["O", "8i", 0.1851, 0, 0.6575], ["O", "8i", 0.329, 0, 0.0745]], "relaxed_in": "r²SCAN", "starting_structure": "a calculated one from the Materials Project"}, "ground_state": {"method": "r²SCAN", "program": "dft", "energy_above_hull_meV_per_atom": 0, "magnetic_order": "none"}, "run_times": {"this_property": ["r²SCAN single point with band energies (12 atoms, 45 k-points, bands at 40 k-points): 10 s on 4 vCPUs (AMD EPYC).", "r²SCAN single point with band energies, 4 runs (12 atoms, 45 k-points): from 9 s (bands at 111 k-points) to 18 s (bands at 199 k-points) on 16 vCPUs, summing to 56 s.", "BoltzTraP2, band interpolation and Boltzmann transport (12 atoms, 3 bands, 310 irreducible k-points): 4 s on 4 vCPUs (AMD EPYC).", "Together these used 16 vCPU-minutes."]}}